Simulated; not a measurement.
{"formula": "C36H28N2NiO2", "space_group": "P-1", "property": "orbital make-up of the electronic states", "method": {"name": "r²SCAN+rVV10, with Löwdin's projections of the states", "program": "our DFT code", "known_error": "In our tests on 61 crystals, our DFT code and VASP agreed within 0.05 eV on a centre and 1 point on a share nine times in ten, but another choice of orbitals often changes a share by 10 to 60% of itself, and typically moves a centre by 0.1 eV, or by 0.3 for an early metal's d and 0.7 for a metal's p."}, "notes": ["Our DFT code projects the states on free atoms' orbitals, made orthogonal by Löwdin's method, and our own script averages over energy, so counts and shares are approximate.", "A shell's centre is the mean energy of the middle 80% of its filled states, over all its element's atoms, and its marks are the means around their 10% and 90% points. Its count includes its share of the bonds, so a formally empty shell has one too.", "Energies are from the valence-band top, and states are counted down to −12 eV. A shell may have gaps between its marks, so its centre is a mean and needn't be a level. Weight in a distant band can pull a mark far out, and the centre too.", "The shares of the highest filled and the lowest empty state are means over any states that are degenerate with them. Those within 0.3 eV can differ, since a flatter band nearby can outweigh that state.", "The rest of the states lies in shells that aren't named, such as most elements' outer s, or in no orbital, as between the atoms. Most metals' empty p shells aren't projected on, so their neighbours' counts and shares take in part of that weight."], "caution": "Some of these results are doubtful; see the notes after them.", "structure": {"cell": {"a": 7.202, "b": 9.353, "c": 10.409, "alpha": 102.29, "beta": 95.08, "gamma": 106.05}, "sites": [["N", "2i", 0.1386, 0.9413, 0.8645], ["H", "2i", 0.031, 0.3436, 0.1184], ["H", "2i", 0.0568, 0.6209, 0.5741], ["H", "2i", 0.1226, 0.4487, 0.8651], ["H", "2i", 0.2371, 0.3662, 0.3239], ["H", "2i", 0.2619, 0.6729, 0.4073], ["H", "2i", 0.2565, 0.9647, 0.6968], ["H", "2i", 0.3345, 0.7803, 0.2125], ["H", "2i", 0.3261, 0.231, 0.1456], ["H", "2i", 0.3763, 0.1037, 0.5868], ["H", "2i", 0.3484, 0.4945, 0.1096], ["H", "2i", 0.4483, 0.2236, 0.4038], ["H", "2i", 0.4199, 0.3696, 0.8751], ["H", "2i", 0.4802, 0.0277, 0.1346], ["H", "2i", 0.505, 0.4197, 0.7325], ["Ni", "1a", 0, 0, 0], ["C", "2i", -0.0058, 0.2527, 0.5687], ["C", "2i", 0.0396, 0.3205, 0.4623], ["C", "2i", 0.0685, 0.1065, 0.7274], ["C", "2i", 0.0908, 0.8714, 0.2093], ["C", "2i", 0.1155, 0.1719, 0.6165], ["C", "2i", 0.1227, 0.6791, 0.8727], ["C", "2i", 0.1633, 1.004, 0.7637], ["C", "2i", 0.1708, 0.7346, 0.3692], ["C", "2i", 0.2122, 0.7935, 0.2625], ["C", "2i", 0.2024, 0.3124, 0.4048], ["C", "2i", 0.2102, 0.5634, 0.8643], ["C", "2i", 0.2318, 0.8258, 0.8678], ["C", "2i", 0.2788, 0.1629, 0.5534], ["C", "2i", 0.3216, 0.232, 0.4505], ["C", "2i", 0.4086, 0.5916, 0.8539], ["C", "2i", 0.4308, 0.857, 0.8622], ["C", "2i", 0.4824, 0.2591, 0.1435], ["C", "2i", 0.4986, 0.5348, 0.1621], ["O", "2i", 0.1376, 0.9205, 0.1059]], "relaxed_in": "r²SCAN+rVV10", "starting_structure": "a measured one from the Crystallography Open Database"}, "values": {"filled_shells": {"N 2p": {"electrons_per_atom": 3.5, "centre_eV": -5.83, "lower_mark_eV": -9.9, "upper_mark_eV": -2.1}, "H 1s": {"electrons_per_atom": 0.7, "centre_eV": -6.42, "lower_mark_eV": -10.3, "upper_mark_eV": -3.9}, "Ni 3d": {"electrons_per_atom": 8.5, "centre_eV": -1.42, "lower_mark_eV": -4.8, "upper_mark_eV": -0.3}, "C 2p": {"electrons_per_atom": 2.8, "centre_eV": -5.57, "lower_mark_eV": -10.0, "upper_mark_eV": -1.8}, "O 2p": {"electrons_per_atom": 4.7, "centre_eV": -5.01, "lower_mark_eV": -8.9, "upper_mark_eV": -1.6}}, "shares_within_0.3_eV_of_the_valence_band_top_percent": {"Ni 3d": 41, "C 2p": 34, "O 2p": 15, "N 2p": 8, "the rest": 1}, "shares_within_0.3_eV_of_the_conduction_band_bottom_percent": {"C 2p": 59, "Ni 3d": 14, "N 2p": 13, "O 2p": 8, "H 1s": 1, "the rest": 5}, "shares_of_the_highest_filled_state_percent": {"Ni 3d": 38, "C 2p": 36, "O 2p": 15, "N 2p": 9, "H 1s": 1, "the rest": 1}, "shares_of_the_lowest_empty_state_percent": {"C 2p": 76, "N 2p": 13, "O 2p": 7, "H 1s": 1, "the rest": 4}}, "ground_state": {"method": "r²SCAN+rVV10", "program": "our DFT code", "energy_above_hull_meV_per_atom": 166, "magnetic_order": "none"}, "notes_on_the_results": {"notes": ["What a shell has below the lowest energy that is counted, as in the 2s bands of N, O and F, is left out, so its count can be short. That limit may run through a band here, so the marks and centres of H 1s may depend on it.", "The remaining notes are on the crystal's structure and ground state.", "Its volume ends 7% smaller and its cell's b ends 6% shorter than in the measured structure from which it began. The calculation leaves out thermal and zero-point expansion.", "In our tests on crystals of molecules, so narrow a gap in r²SCAN+rVV10 was typically 40 to 50% narrower than HSE06's."]}, "run_times": {"this_property": ["Our DFT code, r²SCAN+rVV10 single point with density of states (69 atoms, 36 k-points, 336-point k-mesh for the density of states): 6.3 min on 16 vCPUs (Intel Xeon)."]}}